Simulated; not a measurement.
{"formula": "Co3Ga2Al", "space_group": "P4/mmm", "property": "magnetic ordering temperature, exchange couplings and magnons", "method": {"name": "r²SCAN linear response, with a classical Monte Carlo", "program": "The DFT code and UppASD 6.0.2"}, "notes": ["The spins are turned slightly, with all the electrons free to relax, and the energy is mapped on E = −Σ J e·e over pairs of unit vectors, so a positive J favours parallel spins.", "The model leaves out anisotropy, which can hold a collinear order against a small gain.", "The Curie–Weiss temperature is much rougher than an ordering temperature, and can have the wrong sign where couplings compete.", "A coupling's neighbours are the number of such pairs that an atom of its first site has, on average.", "An element's sites are numbered as they come in the structure.", "The remaining notes are on the crystal's structure and ground state.", "r²SCAN can give a metal moments that are too large, or that the real one lacks, and can choose the wrong order."], "caution": "Some of these results are doubtful; see the notes after them.", "structure": {"cell": {"a": 2.87, "c": 8.397}, "sites": [["Co", "1a", 0, 0, 0], ["Co", "2g", 0, 0, 0.3331], ["Ga", "2h", 0.5, 0.5, 0.168], ["Al", "1d", 0.5, 0.5, 0.5]], "relaxed_in": "r²SCAN", "starting_structure": "a calculated one from the Open Quantum Materials Database"}, "values": {"neel_temperature_K": null, "mean_field_temperature_K": null, "curie_weiss_temperature_K": -137, "model_keeps_the_order": false, "magnon_bandwidth_meV": null, "mean_spins_with_what_they_induce_μB": {"Co1": 0.58, "Co2": 0.49}, "chief_couplings": [{"pair": "Co1–Co2", "distance_Å": 2.8, "neighbours": 2, "spins": "opposed", "J_meV": 3.8}, {"pair": "Co1–Co2", "distance_Å": 4.01, "neighbours": 8, "spins": "opposed", "J_meV": -6.5}, {"pair": "Co1–Co2", "distance_Å": 5.6, "neighbours": 2, "spins": "parallel", "J_meV": 2.9}, {"pair": "Co2–Co2", "distance_Å": 2.8, "neighbours": 1, "spins": "opposed", "J_meV": 7.3}, {"pair": "Co2–Co2", "distance_Å": 2.87, "neighbours": 4, "spins": "parallel", "J_meV": 1.9}, {"pair": "Co2–Co2", "distance_Å": 4.01, "neighbours": 4, "spins": "opposed", "J_meV": -5.8}, {"pair": "Co2–Co2", "distance_Å": 4.06, "neighbours": 4, "spins": "parallel", "J_meV": -5.3}, {"pair": "Co2–Co2", "distance_Å": 5.74, "neighbours": 4, "spins": "parallel", "J_meV": 6.7}, {"pair": "Co1–Co1", "distance_Å": 2.87, "neighbours": 4, "spins": "parallel", "J_meV": 1.6}, {"pair": "Co1–Co1", "distance_Å": 4.06, "neighbours": 4, "spins": "parallel", "J_meV": -8.1}, {"pair": "Co1–Co1", "distance_Å": 5.74, "neighbours": 4, "spins": "parallel", "J_meV": 8.0}]}, "ground_state": {"method": "r²SCAN", "program": "dft", "energy_above_hull_meV_per_atom": 0, "magnetic_order": "antiferromagnetic"}, "notes_on_the_results": {"notes": ["In this calculation it is a metal.", "All of one atom's couplings add up to: Co1 +51.8, Co2 +49.1 meV. In such a sum each counts as positive where it favours this order. The model fades them out between 12 and 24 Å, and each sum is of the faded ones, though the chief couplings are given whole. In the model, parallel spins lie 42 meV per spin above this order, with the structure held.", "Cooled in UppASD, the model ends in another collinear order, 26 meV per spin below this order. That gain is 51.1% of the cooled state's energy. In that state the Co1–Co2 pairs at 4.01 Å that are opposed in this order have a mean cosine of 0.00, and the Co2–Co2 pairs at 4.06 Å that are parallel in this order have a mean cosine of −1.00.", "In a classical Monte Carlo (UppASD) the cooled state orders at 347 K, against 416 K in mean field. Since that state isn't the collinear order that was calculated, neither of its temperatures is given as a value. Couplings from small turns may not hold so far from the calculated order, so they suggest only that turning some spins would lower it. Moments this small change their size as they turn, which the model leaves out, so the temperatures may be wrong by a factor of two or more.", "The response is on a k-mesh of 867 points, with a smearing of 0.1 eV.", "A metal's distant couplings converge slowly. In our test on 142 metals of up to 16 atoms, by the force theorem, a k-mesh 1.5 times as fine, with the couplings faded out by 36 Å, changed the mean-field temperature by a median 1%. It changed those stiffnesses and magnon speeds that we would give as values by a median 3%, and one in ten by over 14%, and it reversed the order's stability against small turns in 9 of the metals."]}, "run_times": {"this_property": ["r²SCAN single point (12 atoms, 98 k-points, spin-polarised, light settings): 6 s on 4 vCPUs (AMD EPYC).", "r²SCAN single point with exchange couplings (12 atoms, 867 k-points, spin-polarised): 14 min on 16 vCPUs (Intel Xeon).", "UppASD, classical Heisenberg Monte Carlo temperature scan with the model's ground state (6 spins and 7,596 couplings per cell, supercells of some thousands of spins): 24 min on 4 vCPUs (Intel Xeon).", "Together these used 5.4 vCPU-hours."]}}